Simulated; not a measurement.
{"series": "Responses to fields and strains: Hf0.5Zr0.5O2 with 8 X on cation sites, in a cell of 32 formula units, stress-free", "what_changes": "the element X", "about": "These values are gathered from the members' own records, and the series may have further members that aren't given here. A pair of members is compared in the methods that have both. The methods disagree on it if two put it in opposite orders, each by more than any stated margin, and it's otherwise too close to tell if one is within that margin. Signs are counted likewise. A percentage is null where the mean size is within the margin. Agreement between methods doesn't show that they're right.", "quantities": [{"quantity": "the polar phase's mean static permittivity", "methods_and_checks": ["DFT, for one domain at 0 K, from structures that the learned potential PET-MAD proposed. Each functional has its own relaxations. Against measurements, the static permittivity of stress-free cells in r²SCAN+rVV10 had errors of −31 to +145% (8 values) in HfO2 and its alloys and −11 to +27% (6 values) in ZrO2 and its alloys."], "members": [{"member": "Ce", "note": "In LDA and HSE06 the polar cell lies 25 to 28% of the way from the pure phase to the tetragonal phase, so its piezoelectric constants can be far from an undistorted one's.", "r²SCAN+rVV10": 29.5, "r²SCAN": 30.1, "PBEsol": 31.4, "LDA": 31.0, "HSE06": 29.2}, {"member": "Ti", "r²SCAN+rVV10": 33.0, "PBEsol": 33.9, "LDA": 30.2}, {"member": "Ge", "note": "No value in r²SCAN+rVV10. It relaxed to a structure nearer to the tetragonal phase."}], "agreement": {"margin": 0.3, "all methods": {"on_each_member's_sign": {"agree": 2, "disagree": 0}, "on_each_pair's_order": {"agree": 0, "disagree": 1}}, "PBEsol against r²SCAN+rVV10": {"on_each_member's_sign": {"agree": 2, "disagree": 0}, "on_each_pair's_order": {"agree": 1, "disagree": 0}, "mean_difference": 1.4, "mean_absolute_difference_as_percent_of_the_mean_size": 4.5, "mean_absolute_difference_in_changes_between_members_as_percent_of_their_mean_size": 28.6}, "LDA against r²SCAN+rVV10": {"on_each_member's_sign": {"agree": 2, "disagree": 0}, "on_each_pair's_order": {"agree": 0, "disagree": 1}, "mean_difference": -0.65, "mean_absolute_difference_as_percent_of_the_mean_size": 6.9, "mean_absolute_difference_in_changes_between_members_as_percent_of_their_mean_size": 122.9}}}, {"quantity": "the polar phase's e33, in C/m²", "methods_and_checks": ["DFT, for one domain at 0 K, from structures that the learned potential PET-MAD proposed. Each functional has its own relaxations. Signs are for an axis along the polarisation, as counted from the fluorite structure. This quantity wasn't checked against measurements in HfO2 or ZrO2."], "members": [{"member": "Ce", "note": "In LDA and HSE06 the polar cell lies 25 to 28% of the way from the pure phase to the tetragonal phase, so its piezoelectric constants can be far from an undistorted one's.", "r²SCAN+rVV10": -1.3, "r²SCAN": -1.07, "PBEsol": -0.85, "LDA": -0.63, "HSE06": -0.96}, {"member": "Ti", "r²SCAN+rVV10": -2.65, "PBEsol": -2.16, "LDA": -1.88}, {"member": "Ge", "note": "No value in r²SCAN+rVV10. It relaxed to a structure nearer to the tetragonal phase."}], "agreement": {"margin": 0.015, "all methods": {"on_each_member's_sign": {"agree": 2, "disagree": 0}, "on_each_pair's_order": {"agree": 1, "disagree": 0}}, "PBEsol against r²SCAN+rVV10": {"on_each_member's_sign": {"agree": 2, "disagree": 0}, "on_each_pair's_order": {"agree": 1, "disagree": 0}, "mean_difference": 0.47, "mean_absolute_difference_as_percent_of_the_mean_size": 23.8, "mean_absolute_difference_in_changes_between_members_as_percent_of_their_mean_size": 3.0}, "LDA against r²SCAN+rVV10": {"on_each_member's_sign": {"agree": 2, "disagree": 0}, "on_each_pair's_order": {"agree": 1, "disagree": 0}, "mean_difference": 0.72, "mean_absolute_difference_as_percent_of_the_mean_size": 36.5, "mean_absolute_difference_in_changes_between_members_as_percent_of_their_mean_size": 7.4}}}, {"quantity": "the polar phase's d33 with its plane clamped, in pm/V", "methods_and_checks": ["DFT, for one domain at 0 K, from structures that the learned potential PET-MAD proposed. Each functional has its own relaxations. Signs are for an axis along the polarisation, as counted from the fluorite structure. This quantity wasn't checked against measurements in HfO2 or ZrO2."], "members": [{"member": "Ce", "note": "In LDA and HSE06 the polar cell lies 25 to 28% of the way from the pure phase to the tetragonal phase, so its piezoelectric constants can be far from an undistorted one's.", "r²SCAN+rVV10": -3.45, "r²SCAN": -2.85, "PBEsol": -2.29, "LDA": -1.62, "HSE06": -2.41}, {"member": "Ti", "r²SCAN+rVV10": -7.66, "PBEsol": -6.25, "LDA": -5.02}, {"member": "Ge", "note": "No value in r²SCAN+rVV10. It relaxed to a structure nearer to the tetragonal phase."}], "agreement": {"margin": 0.05, "all methods": {"on_each_member's_sign": {"agree": 2, "disagree": 0}, "on_each_pair's_order": {"agree": 1, "disagree": 0}}, "PBEsol against r²SCAN+rVV10": {"on_each_member's_sign": {"agree": 2, "disagree": 0}, "on_each_pair's_order": {"agree": 1, "disagree": 0}, "mean_difference": 1.29, "mean_absolute_difference_as_percent_of_the_mean_size": 23.1, "mean_absolute_difference_in_changes_between_members_as_percent_of_their_mean_size": 5.9}, "LDA against r²SCAN+rVV10": {"on_each_member's_sign": {"agree": 2, "disagree": 0}, "on_each_pair's_order": {"agree": 1, "disagree": 0}, "mean_difference": 2.24, "mean_absolute_difference_as_percent_of_the_mean_size": 40.2, "mean_absolute_difference_in_changes_between_members_as_percent_of_their_mean_size": 19.2}}}, {"quantity": "the tetragonal phase's mean static permittivity", "methods_and_checks": ["DFT, for one domain at 0 K, from structures that the learned potential PET-MAD proposed. Each functional has its own relaxations. Against measurements, the static permittivity of stress-free cells in r²SCAN+rVV10 had errors of −31 to +145% (8 values) in HfO2 and its alloys and −11 to +27% (6 values) in ZrO2 and its alloys."], "members": [{"member": "Ce", "note": "In r²SCAN+rVV10, r²SCAN and HSE06 the tetragonal cell has distorted with the cell's own period, and only 50 to 79% of the Hf and Zr that could have eight bonds keep them. That can halve its permittivity. The other methods are in a less distorted form.", "r²SCAN+rVV10": 50.7, "r²SCAN": 44.9, "PBEsol": 54.5, "LDA": 41.1, "HSE06": 44.9}, {"member": "Ti", "note": "No value in r²SCAN+rVV10. It distorted past our own limits for counting it as that phase."}, {"member": "Ge", "note": "In every method the tetragonal cell has distorted with the cell's own period, and only 29 to 50% of the Hf and Zr that could have eight bonds keep them. That can halve its permittivity. In r²SCAN+rVV10 the tetragonal cell would deform if it were wholly free, so its permittivity is only that of a held cell. The other methods weren't tested for that. The tetragonal phase's atoms moved further after its cell was relaxed, which leaves a stress of 0.6 GPa in LDA.", "PBEsol": 30.8, "LDA": 30.7, "HSE06": 26.0}]}, {"quantity": "the monoclinic phase's mean static permittivity", "methods_and_checks": ["DFT, for one domain at 0 K, from structures that the learned potential PET-MAD proposed. Each functional has its own relaxations. Against measurements, the static permittivity of stress-free cells in r²SCAN+rVV10 had errors of −31 to +145% (8 values) in HfO2 and its alloys and −11 to +27% (6 values) in ZrO2 and its alloys."], "members": [{"member": "Ce", "note": "No value in r²SCAN+rVV10. It distorted past our own limits for counting it as that phase."}, {"member": "Ti", "r²SCAN+rVV10": 22.8, "r²SCAN": 23.4, "PBEsol": 23.4, "LDA": 22.2, "HSE06": 23.2}, {"member": "Ge", "note": "In every method the monoclinic cell lies 27 to 33% of the way from the pure phase to the polar phase, so its permittivity can be far from an undistorted one's.", "r²SCAN+rVV10": 21.4, "r²SCAN": 21.0, "PBEsol": 21.5, "LDA": 20.2, "HSE06": 20.1}], "agreement": {"margin": 0.2, "all methods": {"on_each_member's_sign": {"agree": 2, "disagree": 0}, "on_each_pair's_order": {"agree": 1, "disagree": 0}}, "r²SCAN against r²SCAN+rVV10": {"on_each_member's_sign": {"agree": 2, "disagree": 0}, "on_each_pair's_order": {"agree": 1, "disagree": 0}, "mean_difference": 0.1, "mean_absolute_difference_as_percent_of_the_mean_size": 2.3, "mean_absolute_difference_in_changes_between_members_as_percent_of_their_mean_size": 71.4}, "PBEsol against r²SCAN+rVV10": {"on_each_member's_sign": {"agree": 2, "disagree": 0}, "on_each_pair's_order": {"agree": 1, "disagree": 0}, "mean_difference": 0.35, "mean_absolute_difference_as_percent_of_the_mean_size": 1.6, "mean_absolute_difference_in_changes_between_members_as_percent_of_their_mean_size": 35.7}, "LDA against r²SCAN+rVV10": {"on_each_member's_sign": {"agree": 2, "disagree": 0}, "on_each_pair's_order": {"agree": 1, "disagree": 0}, "mean_difference": -0.9, "mean_absolute_difference_as_percent_of_the_mean_size": 4.1, "mean_absolute_difference_in_changes_between_members_as_percent_of_their_mean_size": 42.9}, "HSE06 against r²SCAN+rVV10": {"on_each_member's_sign": {"agree": 2, "disagree": 0}, "on_each_pair's_order": {"agree": 1, "disagree": 0}, "mean_difference": -0.45, "mean_absolute_difference_as_percent_of_the_mean_size": 3.8, "mean_absolute_difference_in_changes_between_members_as_percent_of_their_mean_size": 121.4}}}]}